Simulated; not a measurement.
{"formula": "Ca2Pd4GeSi3", "space_group": "P-4m2", "property": "relaxed structure and formation energy", "method": {"name": "r²SCAN", "program": "dft", "known_error": "On alloys and other crystals with few anions or none in our tests, it missed measured formation enthalpies by 0.05 eV per atom and volumes by 1.5% on average. Its competing phases and elements may have used any of our builds. Put on one zero, their energies agreed within 0.13 meV per atom in nine of ten, but about one magnetic run in fifty ended in another state."}, "notes": ["A learned potential took the relaxation's first steps, and DFT finished it. No distortion of lower symmetry was looked for, except any that an order of spins or orbitals brings, so the crystal may be unstable against one.", "The hull is built from a list of measured and predicted phases of these elements, in the same method. Most of those were relaxed by a learned potential and then loosely by DFT, which in a few left the potential's cell as it was.", "In our tests the cohesive energies of 22 transition metals missed by 0.4 eV per atom on average, and a compound carries its elements' errors in proportion.", "The states at the Fermi level are averaged over about 0.1 eV.", "A label such as Pd1 counts that element's sites, in the structure's order.", "Our list of phases has no other structure of this formula, so none was compared."], "values": {"formation_energy_eV_per_atom": -0.744, "energy_above_hull_meV_per_atom": 51, "cohesive_energy_eV_per_atom": 4.59, "band_gap_eV": 0.0, "states_at_fermi_level_per_eV_per_atom": 0.43, "unenhanced_sommerfeld_coefficient_mJ_per_K2_per_mol_of_atoms": 1.02, "density_g_per_cm3": 6.19, "volume_Å3_per_atom": 17.78, "magnetic_order": "none", "dimensions_of_bonding": 3, "is_polar": false, "nearest_neighbours_Å": {"Pd–Si": 2.42, "Pd–Ge": 2.51, "Ca–Pd": 3.18}, "neighbours": {"Ca": "8 Pd (4 at 3.18 and 4 at 3.30 Å), 6 Si (4 at 3.23 and 2 at 3.27 Å) and 2 Ge at 3.27 Å [1 more Si at 3.81 Å]", "Pd1 and Pd2": "4 Si at 2.45 Å, 4 Pd at 2.97 Å and 4 Ca at 3.30 Å", "Pd3": "3 Si (1 at 2.42 and 2 at 2.51 Å), 2 Ge at 2.51 Å and 4 Ca at 3.18 Å", "Ge": "4 Pd at 2.51 Å, 4 Si at 2.97 Å and 4 Ca at 3.27 Å [distorted cuboctahedron]", "Si1": "4 Pd at 2.51 Å, 4 Ge at 2.97 Å and 4 Ca at 3.27 Å [distorted cuboctahedron]", "Si2": "5 Pd (1 at 2.42 and 4 at 2.45 Å) and 4 Ca at 3.23 Å [1 more Ca at 3.81 Å]"}, "shortest_distances_of_other_pairs_Å": {"Si–Si": 3.9}, "lowest_mixture_of_other_formulas": [{"formula": "CaPd2Si2", "space_group": "I4/mmm", "share_of_atoms": 0.5, "formation_energy_eV_per_atom": -0.815, "structure_is_from": "the Materials Project"}, {"formula": "CaPd2GeSi", "space_group": "I4mm", "share_of_atoms": 0.5, "formation_energy_eV_per_atom": -0.774, "structure_is_by_analogy": true}], "energy_above_that_mixture_meV_per_atom": 51}, "structure": {"cell": {"a": 4.195, "c": 10.101}, "sites": [["Ca", "2g", 0, 0.5, 0.2519], ["Pd", "1a", 0, 0, 0], ["Pd", "1b", 0.5, 0.5, 0], ["Pd", "2g", 0, 0.5, 0.6355], ["Ge", "1c", 0.5, 0.5, 0.5], ["Si", "1d", 0, 0, 0.5], ["Si", "2g", 0, 0.5, 0.8748]], "relaxed_in": "r²SCAN", "before_relaxation": {"source": "a calculated one from the Alexandria database", "space_group": "P-4m2", "cell": {"a": 4.203, "c": 10.27}, "sites": [["Ca", "2g", 0, 0.5, 0.2517], ["Pd", "1a", 0, 0, 0], ["Pd", "1b", 0.5, 0.5, 0], ["Pd", "2g", 0, 0.5, 0.6375], ["Ge", "1c", 0.5, 0.5, 0.5], ["Si", "1d", 0, 0, 0.5], ["Si", "2g", 0, 0.5, 0.8739]]}}, "notes_on_the_results": {"notes": ["The formation energy is relative to fcc Ca, fcc Pd (ferromagnetic in r²SCAN, unlike the real metal; the moments lower that metal by about 10 meV per Pd atom), diamond Ge and diamond Si.", "No lower state came from starting with parallel or opposed spins."]}, "run_times": {"relaxation_and_ground_state": ["The learned potential PET-MAD, first guess at the structure, which DFT may not use (10 atoms): 11 s on 4 vCPUs (AMD EPYC).", "r²SCAN single point, 11 runs (10 atoms): from 13 s (196 k-points, light settings) to 38 s (196 k-points, spin-polarised, light settings) on 4 vCPUs (AMD EPYC), summing to 4.2 min.", "r²SCAN single point, 2 runs (20 atoms, spin-polarised, light settings): 14 s (98 k-points) and 22 s (128 k-points) on 16 vCPUs (AMD EPYC).", "r²SCAN relaxation (10 atoms, 216 k-points, 5 steps): 26 s on 4 vCPUs (AMD EPYC).", "r²SCAN relaxation (10 atoms, 486 k-points, 4 steps): 13 s on 16 vCPUs (AMD EPYC).", "r²SCAN single point with band energies (10 atoms, 256 k-points, bands at 126 k-points): 13 s on 16 vCPUs (AMD EPYC).", "Together these used 36 vCPU-minutes."]}}